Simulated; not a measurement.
{"formula": "AgC2N3", "space_group": "Pnma", "property": "large polarons", "method": {"name": "r²SCAN+rVV10, by Fröhlich's model and Feynman's solution of it, from the band masses, the Born charges and the vibrations at Γ, with the response to a field in r²SCAN", "program": "dft", "known_error": "In our tests on six simple semiconductors and halides, the electrons' coupling lay within 20% of the value that follows from measurements in five (listed by Devreese, arXiv:cond-mat/0004497) and was half of it in CuCl (whose measured phonon we took from memory), and holes, edges of d or f bands and compounds of Pb, Bi or Po weren't tested."}, "notes": ["The remaining notes are on the crystal's structure and ground state.", "The gap in r²SCAN+rVV10 is typically 20 to 30% too narrow, by our tests."], "caution": "The crystal's structure or ground state is in some doubt; see the notes after the results.", "values": {"electron_frohlich_coupling": null, "electron_polaron_binding_meV": null, "electron_polaron_mass_m_e": null, "hole_frohlich_coupling": null, "hole_polaron_binding_meV": null, "hole_polaron_mass_m_e": null, "mean_longitudinal_polar_phonon_meV": null}, "structure": {"cell": {"a": 16.017, "b": 3.399, "c": 6.049}, "sites": [["Ag", "4c", 0.0815, 0.25, 0.103], ["C", "4c", 0.2753, 0.25, 0.9806], ["C", "4c", 0.4109, 0.25, 0.1092], ["N", "4c", 0.2025, 0.25, 0.972], ["N", "4c", 0.3553, 0.25, 0.9564], ["N", "4c", 0.4675, 0.25, 0.2307]], "relaxed_in": "r²SCAN+rVV10", "starting_structure": "a calculated one from the Materials Project"}, "ground_state": {"method": "r²SCAN+rVV10", "program": "dft", "energy_above_hull_meV_per_atom": 423, "magnetic_order": "none"}, "notes_on_the_results": {"notes": ["A vibration at Γ is imaginary, at 60i cm⁻¹, so the crystal would distort. That vibration's kinetic energy is 92% N. The model can't be solved with that vibration. ε∞, which doesn't depend on the vibrations, is 3.63.", "The remaining notes are on the crystal's structure and ground state.", "Another structure of this formula, one from the Materials Project in space group P3_121, lies 11 meV per atom below the crystal."]}, "run_times": {"this_property": ["r²SCAN+rVV10 finite-difference Γ-point phonons with their ground state (24 atoms, 30 k-points): 67 s on 16 vCPUs (AMD EPYC).", "r²SCAN DFPT permittivity and Born charges with their ground state (24 atoms, 30 k-points, 30-point k-mesh for the density and further k-points of its own for the field's response): 26 s on 16 vCPUs (AMD EPYC).", "r²SCAN+rVV10 single point with band energies, 4 runs (24 atoms, 30 k-points): from 5 s (bands at 14 k-points) to 13 s (bands at 99 k-points) on 16 vCPUs (AMD EPYC), summing to 32 s.", "r²SCAN+rVV10 single point with band energies, 5 runs (24 atoms, 30 k-points): from 9 s (bands at 1 k-point) to 11 s (bands at 10 k-points) on 4 vCPUs (AMD EPYC), summing to 49 s.", "Together these used 37 vCPU-minutes."]}}